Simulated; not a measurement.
{"formula": "La2Ni3AgGe4", "space_group": "P-4m2", "property": "Bader charges", "method": {"name": "r²SCAN, with Bader's analysis of the density", "program": "our DFT code", "known_error": "In our tests on over 100 crystals, our DFT code's and VASP's mean charges of an element differed by 0.01 e in the median, and by about 0.3 e at most, in perchlorates, where our DFT code's match a calculation with all the electrons."}, "notes": ["Sites are numbered by element in the order of the structure's list, and are given only where an element's atoms differ by 0.05 e or more.", "A Bader charge is not an oxidation state: in a salt it's usually smaller, and in an alloy it also counts how the atoms share the space.", "Our own script averages the atoms' charges, and gives any maximum of the density on a bond between two like atoms of a non-metal or metalloid to those atoms.", "Electrons between the atoms, as in an electride, count as an atom's unless the density has a maximum there."], "structure": {"cell": {"a": 4.256, "c": 9.91}, "sites": [["La", "2g", 0, 0.5, 0.2571], ["Ni", "1a", 0, 0, 0], ["Ni", "2g", 0, 0.5, 0.6143], ["Ag", "1b", 0.5, 0.5, 0], ["Ge", "1c", 0.5, 0.5, 0.5], ["Ge", "1d", 0, 0, 0.5], ["Ge", "2g", 0, 0.5, 0.8566]], "relaxed_in": "r²SCAN", "starting_structure": "a calculated one from the Alexandria database"}, "values": {"mean_charges_e": {"La": 1.54, "Ni": -0.4, "Ag": -0.38, "Ge": -0.38}, "charges_of_unlike_sites_e": {"Ni1": -0.25, "Ni2": -0.48, "Ge1": -0.27, "Ge2": -0.27, "Ge3": -0.48}, "mean_basin_volumes_Å3": {"La": 20.9, "Ni": 14.9, "Ag": 18.8, "Ge": 18.5}}, "ground_state": {"method": "r²SCAN", "program": "our DFT code", "energy_above_hull_meV_per_atom": 43, "magnetic_order": "none"}, "run_times": {"this_property": ["Our DFT code, r²SCAN single point with Bader charges (10 atoms, 486 k-points): 61 s on 4 vCPUs (AMD EPYC)."]}}